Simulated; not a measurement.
{"formula": "Y3ScAl8", "space_group": "R3m", "property": "surface energy and work function", "of": {"face": "(1 0 -1 1)", "terminations": ["half a plane of Al, with Y at 0.88 Å, 3 Al at 1.17 Å, Y at 1.47 Å, Al at 2.34 Å and Sc at 3.23 Å beneath it as cut", "half a plane of Al, with Y at 0.89 Å, 3 Al at 1.18 Å and Sc at 1.47 Å beneath it as cut"]}, "method": {"name": "r²SCAN on a slab", "program": "dft", "known_error": "In our r²SCAN tests, work functions were 0.2 eV too low on average and up to 0.7 (37 faces of 16 crystals), and five elements' mean surface energies within 21% of measurement; compounds' are untested."}, "notes": ["The surface stress is rough: in our test on one face of a metal, it went from 0.8 to 1.9 N/m with the mesh and the thickness.", "The cut leaves half of one plane on each side, and a face that ends in a whole plane can have very different values.", "The cut breaks 22.9 Y–Al (3.22 to 3.28 Å), 13.9 Al–Al (2.73 to 2.76 Å), 7.0 Sc–Al (3.21 to 3.23 Å), 4.0 Y–Y (3.38 Å) and 2.0 Y–Sc (3.37 Å) bonds per nm², for the two new faces together.", "The slab's two sides differ, so its energy and stress are their means, and any pair of numbers is in the order of the terminations.", "The slab is bare and stoichiometric. A learned potential (PET-OMat) chose its cut and starting positions, from which r²SCAN relaxed it, with its middle held. A reconstruction may have been missed, and no other thickness was tried."], "values": {"mean_surface_energy_J_per_m2": 1.39, "work_function_eV": [3.58, 3.64], "mean_tensile_surface_stress_averaged_over_directions_N_per_m": 1.5, "outer_atoms_move_out_from_slab_middle_A": [{"Al": -0.31}, {"Al": -0.27}]}, "structure": {"cell": {"a": 5.503, "c": 26.989}, "sites": [["Y", "3a", 0, 0, 0], ["Y", "3a", 0, 0, 0.1257], ["Y", "3a", 0, 0, 0.5018], ["Sc", "3a", 0, 0, 0.6255], ["Al", "3a", 0, 0, 0.3129], ["Al", "3a", 0, 0, 0.8134], ["Al", "9b", 0.1672, 0.8328, 0.3955], ["Al", "9b", 0.1665, 0.8335, 0.8976]], "relaxed_in": "r²SCAN", "starting_structure": "a calculated one from the Alexandria database", "slab": {"atoms": 72, "thickness_A": 14.1, "surface_cell": {"a": 9.54, "b": 11.01, "gamma": 73.2}}}, "ground_state": {"method": "r²SCAN", "program": "dft", "energy_above_hull_meV_per_atom": 7, "magnetic_order": "none"}, "notes_on_the_results": {"notes": ["Another cut of this face gives 1.39 J/m², as the mean of its two sides."]}, "run_times": {"this_property": ["The learned potential PET-OMat, first guess at the structure, which DFT may not use (12 atoms): 9 s on 4 vCPUs (AMD EPYC).", "The learned potential PET-OMat, screening and relaxations of candidate slabs, 3 runs (at most 112 atoms): from 75 s (1 face) to 3.8 min (12 faces) on 16 vCPUs, summing to 6.3 min.", "r²SCAN relaxation in a fixed cell, 6 runs (cell with vacuum): from 9 s (24 atoms, 49 k-points, 4 steps) to 2.6 min (72 atoms, 16 k-points, 4 steps) on 16 vCPUs, summing to 6.7 min.", "r²SCAN single point, 10 runs: from 10 s (24 atoms, 100 k-points, cell with vacuum) to 2.0 min (72 atoms, 30 k-points, cell with vacuum) on 16 vCPUs, summing to 6.8 min.", "Together these used 5.3 vCPU-hours.", "These runs were for 6 cuts of its faces together."]}}